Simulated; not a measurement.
{"formula": "C11H11N5O7", "space_group": "P-1", "property": "relaxed structure and formation energy", "method": {"name": "r²SCAN+rVV10", "program": "dft", "known_error": "On molecular and organic crystals with hydrogen in our tests, none with a Hubbard U, it put 14 formation energies 0.1 eV per atom below their measured enthalpies, and made volumes 5% too small, on average. Its competing phases and elements may have used any of our builds. Put on one zero, their energies agreed within 0.13 meV per atom in nine of ten, but about one magnetic run in fifty ended in another state."}, "notes": ["The hull is built from a list of measured and predicted phases of these elements, in the same method. Most of those were relaxed by a learned potential and then loosely by DFT, which in a few left the potential's cell as it was.", "The formation energy leaves out zero-point energy, which matters with so much hydrogen.", "The cohesive energy is relative to free atoms, and not to free molecules.", "An organic compound can lie far above the hull and still keep, since its bonds change only over high barriers.", "The groups are judged by their atoms' distances, and leave out bonds to metals.", "A label such as C1 counts that element's sites, in the structure's order.", "The formation energy is relative to graphite, H₂ molecules, O₂ molecules and N₂ molecules.", "Our list of phases has no other structure of this formula, so none was compared."], "caution": "Some of these results are doubtful; see the notes after them.", "structure": {"cell": {"a": 6.921, "b": 9.456, "c": 10.212, "alpha": 79.78, "beta": 81.69, "gamma": 85.36}, "sites": [["C", "2i", 0.0343, 0.4469, 0.3627], ["C", "2i", 0.0607, 0.2809, 0.1986], ["C", "2i", 0.1271, 0.1651, 0.9962], ["C", "2i", 0.2012, 0.4866, 0.1237], ["C", "2i", 0.2287, 0.4075, 0.0226], ["C", "2i", 0.2379, 0.9619, 0.4628], ["C", "2i", 0.2754, 0.0951, 0.5077], ["C", "2i", 0.3352, 0.955, 0.3259], ["C", "2i", 0.3927, 0.1981, 0.4313], ["C", "2i", 0.4463, 0.0607, 0.2489], ["C", "2i", 0.4764, 0.1812, 0.3028], ["H", "2i", 0.0071, 0.1914, 0.9361], ["H", "2i", 0.0154, 0.805, 0.7347], ["H", "2i", 0.0474, 0.6391, 0.5738], ["H", "2i", 0.0571, 0.4538, 0.6501], ["H", "2i", 0.1021, 0.0654, 0.0663], ["H", "2i", 0.1633, 0.4654, 0.4056], ["H", "2i", 0.2637, 0.1544, 0.9303], ["H", "2i", 0.2472, 0.5916, 0.1285], ["H", "2i", 0.2996, 0.432, 0.9208], ["H", "2i", 0.4227, 0.2908, 0.472], ["H", "2i", 0.5137, 0.0497, 0.1485], ["O", "2i", 0.0997, 0.0317, 0.7183], ["O", "2i", 0.1361, 0.867, 0.5299], ["O", "2i", 0.2249, 0.2396, 0.6696], ["O", "2i", 0.2848, 0.7146, 0.3407], ["O", "2i", 0.3431, 0.8422, 0.1426], ["O", "2i", 0.324, 0.73, 0.8877], ["O", "2i", 0.3814, 0.6024, 0.7275], ["N", "2i", 0.0964, 0.4052, 0.2319], ["N", "2i", 0.1409, 0.2799, 0.0718], ["N", "2i", 0.194, 0.1234, 0.6393], ["N", "2i", 0.319, 0.829, 0.2665], ["N", "2i", 0.4022, 0.7103, 0.7755]], "relaxed_in": "r²SCAN+rVV10", "before_relaxation": {"source": "a measured one from the Crystallography Open Database", "space_group": "P-1", "cell": {"a": 7.21, "b": 9.615, "c": 10.265, "alpha": 78.31, "beta": 82.1, "gamma": 85.77}, "sites": [["C", "2i", 0.0215, 0.4492, 0.3548], ["C", "2i", 0.0528, 0.2841, 0.1953], ["C", "2i", 0.1225, 0.1671, 0.9986], ["C", "2i", 0.1954, 0.4835, 0.1197], ["C", "2i", 0.2232, 0.4071, 0.0231], ["C", "2i", 0.2372, 0.9565, 0.4655], ["C", "2i", 0.2736, 0.0884, 0.5048], ["C", "2i", 0.3333, 0.948, 0.3321], ["C", "2i", 0.385, 0.1909, 0.4258], ["C", "2i", 0.4407, 0.0511, 0.2524], ["C", "2i", 0.4669, 0.1727, 0.3008], ["H", "2i", 0.013, 0.1858, 0.9496], ["H", "2i", 0.0187, 0.789, 0.7482], ["H", "2i", 0.0426, 0.6293, 0.5837], ["H", "2i", 0.066, 0.4679, 0.6605], ["H", "2i", 0.1106, 0.0763, 0.0622], ["H", "2i", 0.1281, 0.4737, 0.3941], ["H", "2i", 0.2364, 0.1627, 0.9351], ["H", "2i", 0.2412, 0.5748, 0.115], ["H", "2i", 0.292, 0.4341, 0.9369], ["H", "2i", 0.4054, 0.2741, 0.4573], ["H", "2i", 0.4967, 0.0402, 0.1655], ["O", "2i", 0.115, 0.0237, 0.7189], ["O", "2i", 0.1345, 0.8633, 0.5332], ["O", "2i", 0.2068, 0.2361, 0.6572], ["O", "2i", 0.3082, 0.7062, 0.3576], ["O", "2i", 0.3258, 0.8312, 0.158], ["O", "2i", 0.3387, 0.7407, 0.8909], ["O", "2i", 0.3956, 0.6121, 0.7379], ["N", "2i", 0.0887, 0.4061, 0.2269], ["N", "2i", 0.1336, 0.2816, 0.0718], ["N", "2i", 0.1919, 0.1173, 0.6343], ["N", "2i", 0.319, 0.8199, 0.2795], ["N", "2i", 0.4149, 0.7199, 0.7813]]}}, "values": {"formation_energy_eV_per_atom": -0.159, "energy_above_hull_meV_per_atom": 494, "cohesive_energy_eV_per_atom": 4.7, "band_gap_eV": 1.91, "gap_is_direct": false, "least_direct_gap_eV": 1.98, "density_g_per_cm3": 1.66, "volume_Å3_per_atom": 9.56, "magnetic_order": "none", "covalent_groups_of_non_metals_per_formula_unit": {"C5H9N2": 1, "C6H2N3O7": 1}, "dimensions_of_bonding": 0, "is_polar": false, "nearest_neighbours_Å": {"C–H": 1.08, "O–N": 1.22, "C–O": 1.23, "C–N": 1.33, "C–C": 1.36}, "neighbours": {"C1 and C3": "3 H at 1.09 Å and 1 N at 1.46 Å", "C2": "1 H at 1.08 Å and 2 N at 1.33 Å (N–C–N 108°)", "C4 and C5": "1 H at 1.08 Å, 1 C at 1.36 Å and 1 N at 1.38 Å (C–C–N 107°)", "C6": "1 O at 1.23 Å and 2 C at 1.47 Å", "C7, C8 and C11": "2 C at 1.37 to 1.47 Å and 1 N at 1.43 to 1.45 Å", "C9 and C10": "1 H at 1.08 Å and 2 C at 1.37 to 1.39 Å (C–C–C 119 to 120°)", "H1, H2, H3, H4, H5, H6, H7, H8, H9, H10 and H11": "1 C at 1.08 to 1.09 Å", "O1, O3, O4, O5, O6 and O7": "1 N at 1.22 to 1.24 Å", "O2": "1 C at 1.23 Å", "N1 and N2": "3 C at 1.33 to 1.46 Å", "N3, N4 and N5": "2 O at 1.22 to 1.24 Å (122 to 124° apart) and 1 C at 1.43 to 1.45 Å"}, "lowest_mixture_of_other_formulas": [{"formula": "NH4HCO3", "space_group": "Pccn", "share_of_atoms": 0.588, "formation_energy_eV_per_atom": -0.965, "structure_is_from": "the Materials Project"}, {"formula": "C", "share_of_atoms": 0.235}, {"formula": "C3H3O3N3", "space_group": "C2/c", "share_of_atoms": 0.118, "formation_energy_eV_per_atom": -0.711, "structure_is_from": "the Materials Project"}, {"formula": "N2", "space_group": "P4_2/mnm", "share_of_atoms": 0.059, "formation_energy_eV_per_atom": -0.047, "structure_is_from": "the Materials Project"}], "energy_above_that_mixture_meV_per_atom": 494}, "measured": ["Measured at 173 K: a = 7.210 Å, b = 9.615 Å, c = 10.265 Å, α = 78.31°, β = 82.10° and γ = 85.77° (Smiglak et al., New Journal of Chemistry, 2012; COD 7052838). The relaxed volume is 5.8% smaller. In the measured cell, the relaxed fractional coordinates put every atom within 0.30 Å of its measured place."], "notes_on_the_results": {"notes": ["DFT reaches this structure both by itself and after a learned potential has taken the relaxation's first steps. No distortion of lower symmetry was looked for, except any that an order of spins or orbitals brings, so the crystal may be unstable against one.", "Its volume ends 6% smaller than in the measured structure from which it began. The calculation leaves out thermal and zero-point expansion.", "The strongest bonds, judged by their lengths, form separate C₆H₂O₇N₃ and C₅H₉N₂ groups, and the shortest contact between those is H–O at 2.13 Å. Between atoms other than H it is C–O at 2.91 Å.", "No moments survive from a start with parallel spins.", "The band gap is indirect, from the zone-boundary point k = (0.5, 0, 0) to the zone-boundary point k = (0, 0, 0.5). The least direct gap lies at the zone-boundary point k = (0.5, 0, 0). Here k is in the reciprocal axes of the conventional cell.", "In our tests on crystals of molecules, so narrow a gap in r²SCAN+rVV10 was typically 25 to 40% narrower than HSE06's, which may itself be too narrow."]}, "run_times": {"relaxation_and_ground_state": ["The learned potential PET-MAD, first guess at the structure, which DFT may not use (68 atoms): 53 s on 4 vCPUs (AMD EPYC).", "r²SCAN+rVV10 single point, 2 runs (68 atoms, 18 k-points, spin-polarised): 15 to 20 s each on 16 vCPUs (Intel Xeon).", "r²SCAN+rVV10 relaxation, 5 runs (68 atoms): from 6 s (18 k-points, 2 steps) to 56 s (18 k-points, 13 steps) on 16 vCPUs, summing to 2.6 min.", "r²SCAN+rVV10 single point with band energies, 2 runs (68 atoms, 18 k-points): 18 s (bands at 94 k-points) and 33 s (bands at 53 k-points) on 16 vCPUs.", "Together these used 68 vCPU-minutes."]}}